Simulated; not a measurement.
{"material": "amorphous SiO₂/largely crystalline HfO₂ with an oxide layer of 75% Y and 25% P", "family": "dipole layers between amorphous silica and largely crystalline hafnia", "design": {"dopant": "P", "codopant": "Y", "share": 75}, "added_cations_1e14_per_cm2": {"P": 1.81, "Y": 5.44}, "method": "Learned potentials made this structure. NEP89 quenched the two films, and PET-MAD relaxed them, and then, with every mass set to 25 u, melted the middle of the stack at 5000 K, held it at 3200 K for 4.5 ps, cooled it to 1400 K in 9 ps and then to 100 K, and relaxed it. r²SCAN at 500 eV (PAW, Γ point, dipole correction) then relaxed it for up to 12 steps, towards 0.12 eV/Å. Atoms tagged 0 stayed where the potentials put them, and those tagged 2 moved as one body. The undoped stacks' and crystalline oxides' values were calculated beforehand in the DFT code, with the same PAW files. A threshold shift is the vacuum step of a blank, which is the same stack with a layer of HfO₂, less this stack's. In trials with P alone, no chain of bonds joined the silica to the hafnia in 3 of 16 cells. The shift of such a cell is that of two separate faces with the oxide between them, and not of a bonded gate stack.", "check_against_measurements": "This method missed its check: for six elements, differences between mean shifts were 0.32 V off, where 0.25 was allowed and predicting no change gives 0.44. That supports a large change's direction, and not its size. The other quantities are unchecked. No measured shift was compared for P. Measured with Y alone, in other stacks: −0.14 V for 0.1 nm of its oxide, and −0.22 V for 0.7 nm (Zheng et al., IEEE Transactions on Electron Devices, 2022).", "limits": "There is no silicon channel, gate metal or fixed charge, and the layer was put at the interface by hand. The potentials have no explicit long-range electrostatics. PET-MAD's energies favour large dipoles more than r²SCAN's do, so it probably exaggerates differences between layers. The slab's free faces can set its gap. The melt's height is fixed by an assumed volume for each oxide, which the added thickness mostly repeats.", "note": "This is one small glass. Its step scatters from glass to glass by 0.6 to 1.2 V, depending on the layer, so only the mean of many is a prediction. A state's shares are as the DFT code divides it among the atoms, and another division would give other shares.", "zero_of_the_shifts": "The blank only adds HfO₂ to HfO₂, which should shift nothing, yet its vacuum step lies 0.26 ± 0.05 V from that of the stack with no layer, for an unknown cause. So the zero of these shifts is unsure by about that much, and those from the blank were mostly more negative than the measured ones.", "threshold_shift_of_all_cells_V": {"mean": -0.339, "standard_error": 0.076, "cells": 128, "mean_from_the_stack_with_no_layer": -0.074}, "r2SCAN": {"vacuum_step_hafnia_less_silica_eV": -0.83, "slab_gap_eV": 3.789, "highest_filled_state_shares": {"Si": 0.0, "O": 0.96, "Hf": 0.03, "Y": 0.01, "P": 0.0}, "lowest_empty_state_shares": {"Si": 0.0, "O": 0.41, "Hf": 0.58, "Y": 0.01, "P": 0.0}, "threshold_shift_V": -0.418, "largest_force_left_eV_per_angstrom": 0.038, "dopants": {"P": {"effective_coordination_number": 3.97, "oxygen_bond_angstrom": 1.543, "share_of_its_oxygens_on_Si": 0.0, "share_of_its_oxygens_on_Hf": 0.62}, "Y": {"effective_coordination_number": 5.03, "oxygen_bond_angstrom": 2.238, "share_of_its_oxygens_on_Si": 0.34, "share_of_its_oxygens_on_Hf": 0.69}}, "Si_O_Si_bridges": 43, "oxygens_on_one_Si": 10, "O_O_bonds": 0}, "structure_from_the_learned_potentials": {"cell_angstrom": [10.5, 10.5, 30.0], "elements": "Si O O O O O O Si O Si O O Si O Si Si O O O O O O O Si O Si Si Si O Si O O Si O Si O O O Si Si O O O O O O Si Si O O O O O O Si Si O O O O O Si Si O O O O Si O Si O Si Hf O O Hf O O Hf Hf Hf O O Hf O O Hf O O O O O O Hf Hf O O Hf O O O O O O O O Hf O O Hf O O Hf Hf O O Hf O O O O O O Hf O Hf O O O Hf O O O Hf Hf Hf Hf O O O O O Hf Hf O O O Y Y O O O P Y O O O Y O O O Y P O O Y", "tags": "1110101010101110100110010101011000111110100101100001110011010011010000012111122211122211212122121112111211122212212212112221211112122121212122221111111111111111111111", "positions_angstrom": [[8.604, 3.648, 11.8], [2.278, 10.331, 11.624], [4.256, 2.324, 15.681], [4.388, 4.452, 6.367], [2.982, 7.884, 15.472], [7.135, 4.186, 6.3], [10.178, 3.958, 11.744], [8.097, 5.47, 6.676], [8.29, 2.073, 11.993], [2.338, 1.19, 6.112], [6.498, 1.363, 10.103], [5.652, 2.505, 7.745], [5.468, 7.267, 9.918], [6.881, 6.486, 10.213], [8.033, 4.845, 14.596], [0.326, 8.301, 8.737], [8.001, 8.286, 12.084], [5.387, 7.601, 8.345], [7.51, 8.94, 7.278], [8.65, 10.356, 10.649], [2.346, 7.606, 11.946], [2.685, 3.723, 8.08], [7.8, 0.941, 7.869], [1.16, 3.625, 11.163], [9.202, 10.196, 5.723], [7.554, 0.88, 11.226], [0.176, 9.542, 6.054], [3.089, 6.171, 11.585], [9.549, 5.746, 5.975], [2.949, 1.335, 11.578], [7.44, 3.823, 15.717], [5.148, 8.707, 6.083], [6.307, 1.23, 8.516], [0.181, 9.492, 7.668], [1.606, 8.903, 11.326], [7.928, 4.376, 13.07], [9.507, 8.112, 9.705], [4.124, 6.482, 10.35], [7.343, 5.172, 9.394], [5.132, 10.328, 6.339], [7.061, 6.153, 14.892], [1.743, 5.409, 6.139], [5.978, 4.854, 8.581], [3.905, 5.745, 12.886], [0.517, 6.892, 7.946], [3.263, 1.725, 9.982], [7.37, 10.298, 16.715], [0.481, 6.482, 6.372], [0.49, 7.967, 5.587], [2.345, 2.781, 5.654], [3.814, 0.568, 5.794], [5.651, 8.606, 10.846], [1.553, 8.674, 9.714], [2.0, 5.027, 11.127], [2.765, 4.144, 6.509], [6.256, 7.944, 7.014], [7.843, 4.078, 10.453], [5.575, 8.616, 13.516], [8.501, 5.274, 8.251], [4.185, 1.298, 12.577], [6.557, 0.323, 5.677], [7.849, 10.387, 6.607], [6.469, 8.893, 12.215], [0.07, 8.94, 11.923], [1.267, 0.123, 5.482], [0.989, 2.901, 9.704], [5.297, 0.058, 7.965], [2.272, 2.344, 8.825], [1.971, 1.234, 7.695], [5.749, 4.013, 7.191], [7.004, 6.656, 6.396], [9.175, 8.882, 11.096], [9.934, 2.229, 24.083], [4.525, 3.578, 20.42], [7.022, 4.264, 20.796], [0.914, 5.69, 20.297], [9.828, 7.044, 20.237], [3.536, 3.978, 24.509], [2.094, 7.476, 22.988], [4.685, 5.726, 24.076], [2.92, 2.226, 19.862], [10.103, 2.634, 16.776], [2.053, 7.501, 20.77], [9.932, 5.728, 24.091], [5.934, 5.727, 22.491], [5.976, 0.476, 24.457], [10.056, 2.407, 20.559], [1.946, 3.906, 20.863], [8.784, 7.479, 24.518], [0.592, 9.564, 19.091], [8.788, 0.485, 24.517], [2.416, 0.475, 20.867], [8.785, 3.977, 24.513], [4.683, 9.224, 24.081], [9.754, 9.182, 20.518], [0.684, 9.222, 22.506], [2.862, 0.419, 18.166], [8.285, 5.88, 19.65], [8.255, 9.116, 19.412], [0.727, 3.98, 24.456], [7.004, 7.122, 20.815], [5.906, 5.745, 18.842], [8.394, 2.257, 19.407], [3.212, 9.225, 22.694], [8.126, 6.835, 17.588], [4.341, 8.594, 19.279], [4.382, 8.642, 17.23], [8.463, 2.229, 22.694], [0.728, 0.478, 24.456], [7.349, 7.478, 22.984], [8.185, 4.49, 18.057], [3.536, 7.476, 24.508], [9.935, 9.228, 24.093], [5.293, 5.344, 20.607], [8.462, 9.23, 22.707], [3.208, 5.727, 22.692], [8.146, 2.547, 17.339], [0.691, 2.227, 22.5], [4.354, 10.205, 15.994], [7.007, 0.582, 20.962], [0.682, 5.731, 22.504], [3.215, 2.225, 22.699], [5.977, 3.983, 24.456], [6.38, 2.286, 20.176], [3.537, 0.474, 24.512], [2.473, 9.282, 19.738], [0.951, 2.101, 19.19], [2.364, 4.042, 15.767], [2.374, 8.164, 17.735], [7.35, 0.479, 22.989], [9.692, 4.497, 20.407], [8.461, 5.73, 22.703], [5.976, 7.473, 24.452], [6.637, 5.475, 17.012], [7.347, 3.98, 22.984], [4.763, 1.21, 17.469], [4.683, 2.226, 24.088], [4.745, 1.162, 19.6], [5.937, 2.233, 22.506], [5.467, 7.217, 16.594], [0.726, 7.479, 24.466], [5.937, 9.222, 22.499], [2.098, 3.976, 22.983], [2.099, 0.475, 22.985], [7.655, 9.19, 15.62], [3.51, 3.07, 17.829], [6.137, 9.935, 17.817], [5.265, 0.552, 14.22], [0.548, 0.678, 17.506], [9.482, 5.399, 15.028], [0.676, 7.008, 16.161], [1.889, 2.493, 12.08], [1.696, 8.133, 16.315], [6.301, 9.237, 20.116], [6.718, 0.041, 12.373], [6.195, 2.563, 18.114], [6.678, 1.13, 16.01], [8.957, 7.527, 15.785], [9.763, 0.554, 21.077], [1.148, 5.38, 18.437], [4.706, 4.752, 16.23], [0.456, 4.651, 16.612], [3.684, 3.605, 16.351], [8.723, 0.448, 17.336], [0.941, 9.437, 16.049], [4.777, 6.766, 14.489]]}, "structure_after_r2SCAN": {"cell_angstrom": [10.5, 10.5, 30.0], "elements": "Si O O O O O O Si O Si O O Si O Si Si O O O O O O O Si O Si Si Si O Si O O Si O Si O O O Si Si O O O O O O Si Si O O O O O O Si Si O O O O O Si Si O O O O Si O Si O Si Hf O O Hf O O Hf Hf Hf O O Hf O O Hf O O O O O O Hf Hf O O Hf O O O O O O O O Hf O O Hf O O Hf Hf O O Hf O O O O O O Hf O Hf O O O Hf O O O Hf Hf Hf Hf O O O O O Hf Hf O O O Y Y O O O P Y O O O Y O O O Y P O O Y", "tags": "1110101010101110100110010101011000111110100101100001110011010011010000012111122211122211212122121112111211122212212212112221211112122121212122221111111111111111111111", "positions_angstrom": [[8.64, 3.68, 11.772], [2.344, 10.297, 11.595], [4.367, 2.477, 15.56], [4.388, 4.452, 6.367], [3.077, 8.021, 15.381], [7.135, 4.186, 6.3], [10.218, 3.953, 11.731], [8.097, 5.47, 6.676], [8.289, 2.118, 12.007], [2.338, 1.19, 6.112], [6.529, 1.373, 10.096], [5.652, 2.505, 7.745], [5.482, 7.274, 9.919], [6.889, 6.478, 10.215], [8.124, 4.982, 14.506], [0.326, 8.301, 8.737], [8.035, 8.32, 12.054], [5.387, 7.601, 8.345], [7.51, 8.94, 7.278], [8.726, 10.413, 10.652], [2.361, 7.57, 11.934], [2.685, 3.723, 8.08], [7.8, 0.941, 7.869], [1.194, 3.601, 11.158], [9.202, 10.196, 5.723], [7.6, 0.914, 11.215], [0.176, 9.542, 6.054], [3.127, 6.144, 11.584], [9.549, 5.746, 5.975], [2.979, 1.314, 11.55], [7.533, 3.952, 15.614], [5.148, 8.707, 6.083], [6.307, 1.23, 8.516], [0.181, 9.492, 7.668], [1.648, 8.879, 11.312], [7.982, 4.493, 12.989], [9.504, 8.141, 9.692], [4.146, 6.485, 10.344], [7.346, 5.169, 9.392], [5.132, 10.328, 6.339], [7.156, 6.288, 14.804], [1.743, 5.409, 6.139], [5.978, 4.854, 8.581], [3.965, 5.73, 12.869], [0.517, 6.892, 7.946], [3.276, 1.72, 9.957], [7.484, 10.45, 16.622], [0.481, 6.482, 6.372], [0.49, 7.967, 5.587], [2.345, 2.781, 5.654], [3.814, 0.568, 5.794], [5.69, 8.627, 10.816], [1.567, 8.647, 9.701], [2.061, 4.982, 11.12], [2.765, 4.144, 6.509], [6.256, 7.944, 7.014], [7.881, 4.062, 10.412], [5.623, 8.642, 13.483], [8.501, 5.274, 8.251], [4.238, 1.323, 12.51], [6.557, 0.323, 5.677], [7.849, 10.387, 6.607], [6.504, 8.922, 12.188], [0.112, 8.943, 11.906], [1.267, 0.123, 5.482], [0.989, 2.889, 9.694], [5.297, 0.058, 7.965], [2.272, 2.344, 8.825], [1.971, 1.234, 7.695], [5.749, 4.013, 7.191], [7.004, 6.656, 6.396], [9.215, 8.919, 11.086], [9.987, 2.454, 23.972], [4.593, 3.821, 20.29], [7.1, 4.476, 20.696], [0.983, 5.912, 20.182], [9.899, 7.251, 20.092], [3.589, 4.203, 24.399], [2.146, 7.702, 22.877], [4.737, 5.951, 23.965], [3.006, 2.454, 19.756], [10.203, 2.796, 16.657], [2.105, 7.724, 20.665], [9.985, 5.953, 23.98], [5.987, 5.952, 22.38], [6.029, 0.701, 24.346], [10.161, 2.622, 20.433], [1.993, 4.11, 20.755], [8.837, 7.704, 24.407], [0.691, 9.775, 18.981], [8.84, 0.71, 24.407], [2.506, 0.702, 20.755], [8.838, 4.202, 24.402], [4.736, 9.449, 23.97], [9.856, 9.402, 20.405], [0.736, 9.447, 22.395], [2.964, 0.577, 18.06], [8.364, 6.074, 19.526], [8.343, 9.335, 19.319], [0.78, 4.205, 24.345], [7.06, 7.322, 20.701], [6.055, 5.917, 18.736], [8.487, 2.463, 19.3], [3.264, 9.45, 22.583], [8.23, 7.002, 17.47], [4.431, 8.771, 19.19], [4.492, 8.789, 17.145], [8.516, 2.454, 22.583], [0.78, 0.703, 24.345], [7.402, 7.704, 22.873], [8.307, 4.661, 17.935], [3.588, 7.701, 24.398], [9.987, 9.453, 23.982], [5.391, 5.577, 20.494], [8.515, 9.456, 22.596], [3.261, 5.952, 22.582], [8.258, 2.705, 17.236], [0.743, 2.452, 22.39], [4.445, 10.352, 15.91], [7.07, 0.805, 20.851], [0.735, 5.956, 22.393], [3.267, 2.45, 22.588], [6.03, 4.208, 24.345], [6.466, 2.508, 20.06], [3.589, 0.7, 24.401], [2.572, 9.503, 19.628], [1.047, 2.298, 19.06], [2.452, 4.179, 15.634], [2.464, 8.33, 17.643], [7.403, 0.704, 22.879], [9.769, 4.71, 20.291], [8.514, 5.955, 22.592], [6.028, 7.698, 24.341], [6.742, 5.615, 16.911], [7.4, 4.205, 22.873], [4.861, 1.381, 17.373], [4.735, 2.452, 23.978], [4.829, 1.388, 19.485], [5.989, 2.458, 22.395], [5.554, 7.35, 16.52], [0.779, 7.704, 24.355], [5.99, 9.448, 22.388], [2.151, 4.201, 22.872], [2.152, 0.7, 22.874], [7.772, 9.348, 15.52], [3.592, 3.23, 17.695], [6.237, 10.094, 17.715], [5.357, 0.675, 14.167], [0.658, 0.849, 17.378], [9.58, 5.528, 14.92], [0.78, 7.157, 16.066], [1.89, 2.439, 12.059], [1.796, 8.286, 16.223], [6.39, 9.439, 20.022], [6.767, 0.061, 12.34], [6.287, 2.765, 17.991], [6.775, 1.275, 15.924], [9.061, 7.673, 15.672], [9.842, 0.776, 20.967], [1.282, 5.555, 18.335], [4.792, 4.902, 16.101], [0.552, 4.806, 16.526], [3.772, 3.751, 16.219], [8.829, 0.611, 17.242], [1.05, 9.587, 15.938], [4.814, 6.82, 14.45]]}, "run_times": ["melt and quench of 2 cells with the learned potential PET-MAD, 64 runs (166 atoms): 2,109 to 5,119 s each on 4 vCPUs (AMD EPYC, Intel Xeon).", "r²SCAN relaxation, 128 runs (166 atoms): 110 to 1,414 s each on 16 vCPUs (AMD EPYC, Intel Xeon).", "HSE06 single point, 4 runs (166 atoms): 738 to 1,141 s each on 16 vCPUs (Intel Xeon)."]}